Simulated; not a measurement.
{"formula": "In7GaP8", "space_group": "F-43m", "property": "surface energy and band edges", "of": {"face": "(1 1 0)", "terminations": ["P, with In4P2 at 0.09 Å beneath it as cut", "In3GaP4, with P at 1.97 Å beneath it as cut"]}, "method": {"name": "r²SCAN+rVV10 on a slab, with HSE06 for the band edges that are marked so", "program": "dft", "known_error": "In our tests on ten faces, ionisation energies were on average 0.4 eV off in HSE06 and 0.8 in r²SCAN, and up to 1.1 and 1.7 too low (MgO), and seven faces' affinities 0.3 and 0.4 eV off on average, and up to 0.9 and 1.2; the surface energy is untested."}, "notes": ["The cut breaks 7.3 In–P (2.52 to 2.56 Å) and 1.0 Ga–P (2.41 Å) bonds per nm², for the two new faces together.", "The slab's two sides differ, so its energy and stress are their means, and any pair of numbers is in the order of the terminations.", "The slab is bare and stoichiometric. A learned potential (PET-OMat) chose its cut and starting positions, from which r²SCAN+rVV10 relaxed it, with its middle held. A reconstruction may have been missed."], "caution": "The crystal's structure or ground state is in some doubt; see the notes after the results.", "values": {"mean_surface_energy_J_per_m2": 0.85, "ionisation_energy_eV": [5.37, 5.45], "electron_affinity_eV": [4.35, 4.43], "ionisation_energy_hse06_eV": [5.56, 5.64], "electron_affinity_hse06_eV": [4.14, 4.23], "mean_tensile_surface_stress_averaged_over_directions_N_per_m": 0.5, "outer_atoms_move_out_from_slab_middle_A": [{"P": 0.1}, {"In": -0.39, "P": {"least": 0.16, "greatest": 0.31}, "Ga": -0.55}]}, "structure": {"cell": {"a": 11.661}, "sites": [["In", "4a", 0, 0, 0], ["In", "24g", 0.0004, 0.25, 0.25], ["Ga", "4b", 0.5, 0.5, 0.5], ["P", "16e", 0.3804, 0.3804, 0.3804], ["P", "16e", 0.875, 0.875, 0.875]], "relaxed_in": "r²SCAN+rVV10", "starting_structure": "an ordered model of a disordered alloy, made by putting other elements into a structure from the Materials Project or the Crystallography Open Database and relaxing it with the learned potential PET-OMat", "slab": {"atoms": 80, "thickness_A": 20.6, "surface_cell": {"a": 8.25, "b": 11.66, "gamma": 90.0}}}, "ground_state": {"method": "r²SCAN+rVV10", "program": "dft", "energy_above_hull_meV_per_atom": 14, "magnetic_order": "none"}, "notes_on_the_results": {"notes": ["The remaining notes are on the crystal's structure and ground state.", "At its size, the gap in r²SCAN+rVV10 is typically 20 to 40% too narrow, by our tests, and can be under half the real one."]}, "run_times": {"this_property": ["The learned potential PET-OMat, first guess at the structure, which DFT may not use (16 atoms): 8 s on 4 vCPUs (AMD EPYC).", "The learned potential PET-OMat, screening and relaxations of candidate slabs, 4 runs (at most 128 atoms): from 58 s (1 face) to 3.7 min (7 faces) on 16 vCPUs, summing to 8.2 min.", "r²SCAN+rVV10 single point, 17 runs: from 11 s (32 atoms, 9 k-points, cell with vacuum) to 4.0 min (96 atoms, 28 k-points, cell with vacuum) on 16 vCPUs (AMD EPYC), summing to 22 min.", "r²SCAN+rVV10 single point, 7 runs: from 16 s (16 atoms, 36 k-points) to 44 s (32 atoms, 24 k-points) on 4 vCPUs (AMD EPYC), summing to 3.1 min.", "r²SCAN+rVV10 relaxation in a fixed cell, 4 runs (4 k-points, cell with vacuum): from 18 s (48 atoms, 4 steps) to 49 s (80 atoms, 4 steps) on 16 vCPUs (AMD EPYC), summing to 1.9 min.", "r²SCAN+rVV10 single point with band energies, 2 runs (cell with vacuum): 30 s (48 atoms, 9 k-points, bands at 11 k-points) and 98 s (80 atoms, 6 k-points, bands at 14 k-points) on 16 vCPUs (AMD EPYC).", "r²SCAN+rVV10 single point with band energies, 2 runs (16 atoms, bands at 1 k-point): 8 s (16 k-points) and 14 s (4×4×4 k-mesh) on 4 vCPUs (AMD EPYC).", "HSE06 single point (16 atoms, 4×4×4 k-mesh): 25 s on 16 vCPUs (AMD EPYC).", "HSE06 single point, 2 runs (4 k-points, cell with vacuum): 6.5 min (32 atoms) and 24 min (48 atoms) on 16 vCPUs (AMD EPYC).", "Together these used 18 vCPU-hours.", "These runs were for 6 cuts of its faces together."]}}